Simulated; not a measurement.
{"formula": "Rb2PuO3", "space_group": "C2/m", "property": "band gap", "method": {"name": "HSE06, without phonons or spin–orbit coupling", "program": "dft", "known_error": "We have no test on such magnets, and in our tests on four magnetic dioxides of actinides HSE06 missed the measured gap by 0.3 eV on average."}, "notes": ["HSE06's band edges were sought on its k-mesh, at points where the ground state's bands lie at or near their edges, and where its own levels pointed to a narrower gap. So a place that symmetry doesn't fix is usually taken from those bands, and is only rough.", "Spin–orbit coupling, which is left out, splits a partly filled f shell, and may change this gap markedly.", "Coordinates of k are in the reciprocal axes of the conventional cell.", "The remaining notes are on the crystal's structure and ground state.", "A partly filled 5f shell has several states in r²SCAN, and a calculation can end in one that is up to 0.1 eV per atom above the lowest, with another gap and another ranking of the magnetic orders.", "r²SCAN puts the filled 5f levels of plutonium too high and the empty ones too low, so the real gap may be much wider than r²SCAN's, as it was by 1.5 to 2 eV in our tests of three dioxides.", "r²SCAN can choose the wrong magnetic order, or give one to a crystal that really has none."], "caution": "The crystal's structure or ground state is in some doubt; see the notes after the results.", "values": {"band_gap_eV": 2.82, "gap_type": "direct", "valence_top_at": "near k = (0.33, 0, −0.33)", "conduction_bottom_at": "near k = (0.33, 0, −0.33)", "least_direct_gap_eV": 2.82, "band_gap_with_spin_orbit_eV": null}, "structure": {"cell": {"a": 6.305, "b": 10.96, "c": 6.902, "beta": 108.28}, "sites": [["Rb", "2a", 0, 0, 0], ["Rb", "2d", 0, 0.5, 0.5], ["Rb", "4g", 0, 0.3452, 0], ["Pu", "4h", 0, 0.1672, 0.5], ["O", "4i", 0.1643, 0, 0.6824], ["O", "8j", 0.2376, 0.2001, 0.3141]], "relaxed_in": "r²SCAN", "starting_structure": "a calculated one from the Open Quantum Materials Database"}, "ground_state": {"method": "r²SCAN", "program": "dft", "energy_above_hull_meV_per_atom": 0, "band_gap_eV": 0.95, "band_gap_with_spin_orbit_eV": 0.77, "magnetic_order": "ferromagnetic", "kind_of_order_is_decided_in_this_method": false}, "notes_on_the_results": {"notes": ["Both edges belong to the majority spin.", "The conduction bands are as low at the zone-boundary point k = (0, 0, 0.5), to within 0.01 eV.", "HSE06 with spin–orbit coupling isn't set up here for magnets. The change that the coupling makes in r²SCAN would leave a gap of 2.64 eV, but what it does to this partly filled shell there needn't hold in HSE06.", "The remaining notes are on the crystal's structure and ground state.", "The ground state's moments on plutonium are the spins alone, without the orbital moments that spin–orbit coupling brings. The real moments on plutonium, and their order, may be quite different, or they may vanish.", "The magnetic order is undecided, since the lowest states are too close to rank with confidence."]}, "run_times": {"this_property": ["HSE06 single point with band energies, 2 runs (12 atoms, 36 k-points, bands at 5 k-points, spin-polarised): 8.7 to 9.6 min each on 16 vCPUs (Intel Xeon).", "PBEsol+U single point, 2 runs (12 atoms, 18 k-points, spin-polarised): 14 to 21 s each on 4 vCPUs (Intel Xeon).", "PBEsol+U search for the lowest filling of the orbitals (12 atoms, 18 k-points, spin-polarised, light settings): 57 s on 4 vCPUs (Intel Xeon).", "Together these used 5.0 vCPU-hours."]}}